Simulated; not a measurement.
{"formula": "HfZr3C3N", "space_group": "R3m", "property": "electric field gradients and quadrupole couplings", "method": {"name": "r²SCAN", "program": "dft", "known_error": "In our tests on 74 crystals, 83 quadrupole couplings of various elements lay typically 10% from the measured ones, and within 25% four times in five, though small ones can be far off."}, "notes": ["The gradients are for atoms at rest. Vzz is the tensor's principal value of largest size. A coupling is the size of eQVzz/h, for the isotope's tabulated quadrupole moment Q (Stone, IAEA, INDC(NDS)-0833, 2021). A site's number counts its element's sites in the structure's order.", "Spin–orbit coupling is left out, which can move the gradients at and beside Hf. In our tests it moved some heavy elements' by next to nothing, and Bi's in Bi₂Se₃ by over half."], "structure": {"cell": {"a": 3.302, "c": 32.278}, "sites": [["Hf", "3a", 0, 0, 0], ["Zr", "3a", 0, 0, 0.2509], ["Zr", "3a", 0, 0, 0.4986], ["Zr", "3a", 0, 0, 0.7487], ["C", "3a", 0, 0, 0.1262], ["C", "3a", 0, 0, 0.3735], ["C", "3a", 0, 0, 0.6236], ["N", "3a", 0, 0, 0.8749]], "relaxed_in": "r²SCAN", "starting_structure": "a calculated one, made by putting other elements into a structure from the Materials Project or the Crystallography Open Database and relaxing it with the learned potential PET-OMat"}, "values": {"sites": {"Hf": {"Vzz_1e21_V_per_m2": 0.81, "asymmetry": 0.0, "isotope": "177Hf", "quadrupole_coupling_size_MHz": 66.4, "highest_NQR_line_MHz": 14.2}, "Zr1": {"Vzz_1e21_V_per_m2": 1.11, "asymmetry": 0.0, "isotope": "91Zr", "quadrupole_coupling_size_MHz": 4.72, "highest_NQR_line_MHz": 1.42}, "Zr2": {"Vzz_1e21_V_per_m2": 1.1, "asymmetry": 0.0, "isotope": "91Zr", "quadrupole_coupling_size_MHz": 4.68, "highest_NQR_line_MHz": 1.4}, "Zr3": {"Vzz_1e21_V_per_m2": 0.07, "asymmetry": 0.0, "isotope": "91Zr", "quadrupole_coupling_size_MHz": 0.293, "highest_NQR_line_MHz": 0.088}, "C1": {"Vzz_1e21_V_per_m2": 0.27, "asymmetry": 0.0}, "C2": {"Vzz_1e21_V_per_m2": 0.46, "asymmetry": 0.0}, "C3": {"Vzz_1e21_V_per_m2": 0.24, "asymmetry": 0.0}, "N": {"Vzz_1e21_V_per_m2": -0.85, "asymmetry": 0.0, "Vzz_axis": "along c", "isotope": "14N", "quadrupole_coupling_size_MHz": 0.42, "highest_NQR_line_MHz": 0.315}}}, "ground_state": {"method": "r²SCAN", "program": "dft", "energy_above_hull_meV_per_atom": 6, "magnetic_order": "none"}, "notes_on_the_results": {"notes": ["By Löwdin's projections, N's p orbital along the axis of Vzz holds 1.44 electrons, and the two across it 1.42 each on average. These counts move charge from anions to cations, so they compare only between sites with like neighbours, and to about 0.03 electron. In our tests an imbalance of under 0.2 electron followed the gradient poorly.", "At Hf, Zr1, Zr2, Zr3, C1, C2 and C3, a coarser mesh of k-points may change the gradient by up to a quarter, or by 0.04 × 10²¹ V/m² where it is small."]}, "run_times": {"this_property": ["r²SCAN single point with electric field gradients (8 atoms, 4,563 k-points): 25 s on 16 vCPUs (AMD EPYC).", "r²SCAN single point with electric field gradients (8 atoms, 2,000 k-points): 43 s on 4 vCPUs (Intel Xeon).", "r²SCAN single point (8 atoms, 1,024 k-points): 33 s on 4 vCPUs (AMD EPYC).", "Together these used 12 vCPU-minutes."]}}